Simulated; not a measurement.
{"formula": "Ba3(SeO3)2Br2", "space_group": "C2/c", "property": "spin–orbit splittings at the band edges", "method": {"name": "r²SCAN with spin–orbit coupling", "program": "dft", "known_error": "In our tests on 11 semiconductors with no atom heavier than tellurium, r²SCAN's split-off energies were typically 5% under the measured ones (in Carrier and Wei, arXiv:cond-mat/0403409), while its gaps are usually too narrow, and its spin splittings have had only one test against measurement (Sakano et al., arXiv:1205.3005)."}, "notes": ["The bands, and so the gap, were made self-consistent with spin–orbit coupling, with no atom moved.", "The crystal has an inversion, which with time reversal keeps every level twofold, so no band's spins are split.", "Coordinates of k are in the reciprocal axes of the conventional cell.", "The remaining notes are on the crystal's structure and ground state.", "The gap in r²SCAN is typically 20 to 30% too narrow, by our tests."], "values": {"r²SCAN_gap_without_the_coupling_eV": 4.65, "r²SCAN_gap_with_the_coupling_eV": 4.65, "valence_top_at": "near k = (0.5, 0, 0)", "conduction_bottom_at": "near k = (1, 0.29, 0)", "valence_spin_splitting_meV": 0, "valence_spin_splitting_coefficient_α_eV_Å": 0, "conduction_spin_splitting_meV": 0, "conduction_spin_splitting_coefficient_α_eV_Å": 0}, "structure": {"cell": {"a": 13.892, "b": 5.88, "c": 14.194, "beta": 92.6}, "sites": [["Ba", "4e", 0, 0.0296, 0.25], ["Ba", "8f", 0.2062, 0.4994, 0.8576], ["Se", "8f", 0.1026, 0.5003, 0.1233], ["Br", "8f", 0.1463, 0.0039, 0.9469], ["O", "8f", 0.0149, 0.4702, 0.3571], ["O", "8f", 0.1382, 0.2707, 0.6917], ["O", "8f", 0.1517, 0.2826, 0.1917]], "relaxed_in": "r²SCAN", "starting_structure": "a guess, made by putting other elements into another crystal's structure, and relaxing or resizing it with learned potentials"}, "ground_state": {"method": "r²SCAN", "program": "dft", "energy_above_hull_meV_per_atom": 0, "magnetic_order": "none"}, "notes_on_the_results": {"notes": ["Without the coupling, neither edge is a threefold level that lies clear of the other bands, so no split-off energy is given."]}, "run_times": {"this_property": ["r²SCAN+SOC single point with band energies (26 atoms, 16 k-points, with a search for the band edges over many further k-points): 47 s on 16 vCPUs (Intel Xeon)."]}}